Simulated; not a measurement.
{"formula": "BaNd2BeO5", "space_group": "P2_1/c", "property": "infrared spectrum", "method": {"name": "r²SCAN, from the harmonic vibrations at Γ and the Born charges", "program": "our DFT code", "known_error": "In our tests of r²SCAN on 200 measured infrared and Raman lines of 41 crystals, half of the frequencies were within 1.6% and nine in ten within 7%, soft ones worst, but no intensity was compared with a measurement; none of those tests used our PAW files with 4f in the core."}, "notes": ["By symmetry, the optical modes are 27Ag + 27Bg, seen in Raman spectra alone; and 26Au + 25Bu, seen in infrared spectra alone.", "Only a few kinds of bond are examined in naming a mode's motion, so it may also stretch others.", "The lines are at their harmonic, transverse frequencies. Stability away from Γ wasn't calculated. Intensities are areas, averaged over directions and for a mole of the formula as it's written. A relative one has the largest as 100, and is null where symmetry forbids the line. Brackets give the direction of the field that is absorbed. Only the main shares of the kinetic energy are given.", "The remaining notes are on the crystal's structure and ground state.", "Nd is calculated as trivalent, with its 4f electrons held in the core, so their moment and levels are left out. Its PAW file is pslibrary's, regenerated with an added f projector that was set by agreement with VASP.", "The gap in r²SCAN is usually too narrow, but the 4f levels that are left out, above all Pr's and Tb's, can really lie inside a wide gap, and make the real one narrower still."], "caution": "Some of these results are doubtful; see the notes after them.", "values": {"infrared_active_lines": 51, "strongest_line_cm-1": 252, "its_intensity_km_per_mol": 943, "total_intensity_km_per_mol": 7505, "highest_polar_longitudinal_frequency_cm-1": 840, "lines": [{"frequency_cm-1": 83, "symmetry": "Au (∥ b)", "relative_intensity": 0, "raman_active": false, "kinetic_energy": "Nd 54%, Ba 44%"}, {"frequency_cm-1": 83, "symmetry": "Ag", "relative_intensity": null, "raman_active": true, "kinetic_energy": "Ba 86%"}, {"frequency_cm-1": 85, "symmetry": "Ag", "relative_intensity": null, "raman_active": true, "kinetic_energy": "Nd 81%"}, {"frequency_cm-1": 90, "symmetry": "Bu (⊥ b)", "relative_intensity": 0, "raman_active": false, "kinetic_energy": "Nd 64%, Ba 24%"}, {"frequency_cm-1": 93, "symmetry": "Au (∥ b)", "relative_intensity": 0, "raman_active": false, "kinetic_energy": "Nd 66%, Ba 29%"}, {"frequency_cm-1": 95, "symmetry": "Bg", "relative_intensity": null, "raman_active": true, "kinetic_energy": "Nd 61%, Ba 34%"}, {"frequency_cm-1": 97, "symmetry": "Au (∥ b)", "relative_intensity": 0, "raman_active": false, "kinetic_energy": "Nd 50%, Ba 45%"}, {"frequency_cm-1": 101, "symmetry": "Bg", "relative_intensity": null, "raman_active": true, "kinetic_energy": "Nd 66%, Ba 30%"}, {"frequency_cm-1": 106, "symmetry": "Au (∥ b)", "relative_intensity": 0, "raman_active": false, "kinetic_energy": "Nd 53%, Ba 46%"}, {"frequency_cm-1": 107, "symmetry": "Bu (⊥ b)", "relative_intensity": 0, "raman_active": false, "kinetic_energy": "Ba 52%, Nd 46%"}, {"frequency_cm-1": 107, "symmetry": "Bg", "relative_intensity": null, "raman_active": true, "kinetic_energy": "Nd 51%, Ba 46%"}, {"frequency_cm-1": 110, "symmetry": "Ag", "relative_intensity": null, "raman_active": true, "kinetic_energy": "Ba 68%, Nd 31%"}, {"frequency_cm-1": 120, "symmetry": "Ag", "relative_intensity": null, "raman_active": true, "kinetic_energy": "Nd 83%"}, {"frequency_cm-1": 123, "symmetry": "Bu (⊥ b)", "relative_intensity": 0, "raman_active": false, "kinetic_energy": "Nd 69%, Ba 29%"}, {"frequency_cm-1": 125, "symmetry": "Bg", "relative_intensity": null, "raman_active": true, "kinetic_energy": "Nd 63%, Ba 35%"}, {"frequency_cm-1": 126, "symmetry": "Ag", "relative_intensity": null, "raman_active": true, "kinetic_energy": "Nd 60%, Ba 38%"}, {"frequency_cm-1": 129, "symmetry": "Bg", "relative_intensity": null, "raman_active": true, "kinetic_energy": "Nd 58%, Ba 39%"}, {"frequency_cm-1": 130, "symmetry": "Au (∥ b)", "relative_intensity": 0, "raman_active": false, "kinetic_energy": "Ba 53%, Nd 42%"}, {"frequency_cm-1": 131, "symmetry": "Ag", "relative_intensity": null, "raman_active": true, "kinetic_energy": "Nd 59%, Ba 34%"}, {"frequency_cm-1": 136, "symmetry": "Au (∥ b)", "relative_intensity": 0, "raman_active": false, "kinetic_energy": "Nd 79%, Ba 17%"}, {"frequency_cm-1": 139, "symmetry": "Bu (⊥ b)", "relative_intensity": 4, "raman_active": false, "kinetic_energy": "Nd 51%, Ba 40%"}, {"frequency_cm-1": 140, "symmetry": "Bg", "relative_intensity": null, "raman_active": true, "kinetic_energy": "Ba 54%, Nd 38%"}, {"frequency_cm-1": 145, "symmetry": "Bu (⊥ b)", "relative_intensity": 2, "raman_active": false, "kinetic_energy": "Nd 70%, Ba 28%"}, {"frequency_cm-1": 151, "symmetry": "Au (∥ b)", "relative_intensity": 1, "raman_active": false, "kinetic_energy": "Nd 87%"}, {"frequency_cm-1": 152, "symmetry": "Ag", "relative_intensity": null, "raman_active": true, "kinetic_energy": "Nd 70%, Ba 26%"}, {"frequency_cm-1": 163, "symmetry": "Ag", "relative_intensity": null, "raman_active": true, "kinetic_energy": "Nd 82%"}, {"frequency_cm-1": 166, "symmetry": "Bg", "relative_intensity": null, "raman_active": true, "kinetic_energy": "Nd 70%, Ba 17%"}, {"frequency_cm-1": 167, "symmetry": "Bu (⊥ b)", "relative_intensity": 35, "raman_active": false, "kinetic_energy": "O 49%, Nd 30%, Ba 18%", "motion": "stretches Nd–O"}, {"frequency_cm-1": 169, "symmetry": "Ag", "relative_intensity": null, "raman_active": true, "kinetic_energy": "Nd 95%"}, {"frequency_cm-1": 170, "symmetry": "Au (∥ b)", "relative_intensity": 11, "raman_active": false, "kinetic_energy": "Nd 62%, Ba 24%"}, {"frequency_cm-1": 186, "symmetry": "Bg", "relative_intensity": null, "raman_active": true, "kinetic_energy": "Nd 66%, Ba 25%"}, {"frequency_cm-1": 187, "symmetry": "Bu (⊥ b)", "relative_intensity": 14, "raman_active": false, "kinetic_energy": "Nd 46%, Ba 44%"}, {"frequency_cm-1": 198, "symmetry": "Bg", "relative_intensity": null, "raman_active": true, "kinetic_energy": "Nd 74%"}, {"frequency_cm-1": 207, "symmetry": "Bu (⊥ b)", "relative_intensity": 60, "raman_active": false, "kinetic_energy": "Nd 54%, O 39%"}, {"frequency_cm-1": 214, "symmetry": "Au (∥ b)", "relative_intensity": 96, "raman_active": false, "kinetic_energy": "O 72%, Nd 21%", "motion": "stretches Nd–O"}, {"frequency_cm-1": 216, "symmetry": "Ag", "relative_intensity": null, "raman_active": true, "kinetic_energy": "O 83%", "motion": "shifts BeO₄ groups"}, {"frequency_cm-1": 222, "symmetry": "Bg", "relative_intensity": null, "raman_active": true, "kinetic_energy": "O 80%, Nd 16%", "motion": "turns BeO₄ groups"}, {"frequency_cm-1": 240, "symmetry": "Au (∥ b)", "relative_intensity": 34, "raman_active": false, "kinetic_energy": "O 95%", "motion": "turns BeO₄ groups"}, {"frequency_cm-1": 248, "symmetry": "Bu (⊥ b)", "relative_intensity": 40, "raman_active": false, "kinetic_energy": "O 77%, Nd 17%", "motion": "shifts BeO₄ groups"}, {"frequency_cm-1": 252, "symmetry": "Bu (⊥ b)", "relative_intensity": 100, "raman_active": false, "kinetic_energy": "O 82%, Nd 16%", "motion": "stretches Nd–O"}, {"frequency_cm-1": 256, "symmetry": "Bg", "relative_intensity": null, "raman_active": true, "kinetic_energy": "O 90%", "motion": "stretches Nd–O"}, {"frequency_cm-1": 260, "symmetry": "Ag", "relative_intensity": null, "raman_active": true, "kinetic_energy": "O 92%"}, {"frequency_cm-1": 271, "symmetry": "Ag", "relative_intensity": null, "raman_active": true, "kinetic_energy": "O 95%", "motion": "stretches Nd–O"}, {"frequency_cm-1": 273, "symmetry": "Au (∥ b)", "relative_intensity": 5, "raman_active": false, "kinetic_energy": "O 96%", "motion": "turns BeO₄ groups"}, {"frequency_cm-1": 277, "symmetry": "Au (∥ b)", "relative_intensity": 0, "raman_active": false, "kinetic_energy": "O 86%", "motion": "shifts BeO₄ groups"}, {"frequency_cm-1": 281, "symmetry": "Bg", "relative_intensity": null, "raman_active": true, "kinetic_energy": "O 93%", "motion": "turns BeO₄ groups"}, {"frequency_cm-1": 284, "symmetry": "Bu (⊥ b)", "relative_intensity": 14, "raman_active": false, "kinetic_energy": "O 95%", "motion": "turns BeO₄ groups"}, {"frequency_cm-1": 284, "symmetry": "Ag", "relative_intensity": null, "raman_active": true, "kinetic_energy": "O 95%", "motion": "stretches Nd–O"}, {"frequency_cm-1": 289, "symmetry": "Bg", "relative_intensity": null, "raman_active": true, "kinetic_energy": "O 89%", "motion": "stretches Nd–O"}, {"frequency_cm-1": 290, "symmetry": "Au (∥ b)", "relative_intensity": 11, "raman_active": false, "kinetic_energy": "O 96%"}, {"frequency_cm-1": 292, "symmetry": "Bu (⊥ b)", "relative_intensity": 41, "raman_active": false, "kinetic_energy": "O 89%", "motion": "shifts BeO₄ groups"}, {"frequency_cm-1": 292, "symmetry": "Ag", "relative_intensity": null, "raman_active": true, "kinetic_energy": "O 94%", "motion": "stretches Nd–O"}, {"frequency_cm-1": 294, "symmetry": "Bg", "relative_intensity": null, "raman_active": true, "kinetic_energy": "O 87%", "motion": "shifts BeO₄ groups"}, {"frequency_cm-1": 300, "symmetry": "Bu (⊥ b)", "relative_intensity": 30, "raman_active": false, "kinetic_energy": "O 92%", "motion": "turns BeO₄ groups"}, {"frequency_cm-1": 312, "symmetry": "Ag", "relative_intensity": null, "raman_active": true, "kinetic_energy": "O 97%", "motion": "turns BeO₄ groups"}, {"frequency_cm-1": 322, "symmetry": "Bu (⊥ b)", "relative_intensity": 7, "raman_active": false, "kinetic_energy": "O 98%", "motion": "turns BeO₄ groups"}, {"frequency_cm-1": 322, "symmetry": "Au (∥ b)", "relative_intensity": 0, "raman_active": false, "kinetic_energy": "O 94%", "motion": "stretches Nd–O"}, {"frequency_cm-1": 323, "symmetry": "Au (∥ b)", "relative_intensity": 2, "raman_active": false, "kinetic_energy": "O 97%", "motion": "turns BeO₄ groups"}, {"frequency_cm-1": 325, "symmetry": "Bu (⊥ b)", "relative_intensity": 7, "raman_active": false, "kinetic_energy": "O 98%", "motion": "stretches Nd–O"}, {"frequency_cm-1": 327, "symmetry": "Bg", "relative_intensity": null, "raman_active": true, "kinetic_energy": "O 95%", "motion": "stretches Nd–O"}, {"frequency_cm-1": 335, "symmetry": "Ag", "relative_intensity": null, "raman_active": true, "kinetic_energy": "O 97%", "motion": "stretches Nd–O"}, {"frequency_cm-1": 337, "symmetry": "Au (∥ b)", "relative_intensity": 7, "raman_active": false, "kinetic_energy": "O 95%", "motion": "stretches Nd–O"}, {"frequency_cm-1": 340, "symmetry": "Bg", "relative_intensity": null, "raman_active": true, "kinetic_energy": "O 95%", "motion": "stretches Nd–O"}, {"frequency_cm-1": 348, "symmetry": "Bg", "relative_intensity": null, "raman_active": true, "kinetic_energy": "O 86%", "motion": "stretches Nd–O"}, {"frequency_cm-1": 348, "symmetry": "Ag", "relative_intensity": null, "raman_active": true, "kinetic_energy": "O 95%", "motion": "stretches Nd–O"}, {"frequency_cm-1": 364, "symmetry": "Bu (⊥ b)", "relative_intensity": 4, "raman_active": false, "kinetic_energy": "O 98%", "motion": "bends BeO₄ groups"}, {"frequency_cm-1": 372, "symmetry": "Au (∥ b)", "relative_intensity": 10, "raman_active": false, "kinetic_energy": "O 84%", "motion": "stretches Nd–O"}, {"frequency_cm-1": 380, "symmetry": "Bu (⊥ b)", "relative_intensity": 7, "raman_active": false, "kinetic_energy": "O 99%", "motion": "stretches Nd–O"}, {"frequency_cm-1": 384, "symmetry": "Ag", "relative_intensity": null, "raman_active": true, "kinetic_energy": "O 90%", "motion": "stretches Nd–O"}, {"frequency_cm-1": 389, "symmetry": "Ag", "relative_intensity": null, "raman_active": true, "kinetic_energy": "O 97%", "motion": "bends BeO₄ groups"}, {"frequency_cm-1": 391, "symmetry": "Bg", "relative_intensity": null, "raman_active": true, "kinetic_energy": "O 98%", "motion": "bends BeO₄ groups"}, {"frequency_cm-1": 396, "symmetry": "Au (∥ b)", "relative_intensity": 0, "raman_active": false, "kinetic_energy": "O 98%", "motion": "bends BeO₄ groups"}, {"frequency_cm-1": 411, "symmetry": "Bg", "relative_intensity": null, "raman_active": true, "kinetic_energy": "O 93%", "motion": "stretches Nd–O"}, {"frequency_cm-1": 425, "symmetry": "Ag", "relative_intensity": null, "raman_active": true, "kinetic_energy": "O 97%", "motion": "bends BeO₄ groups"}, {"frequency_cm-1": 428, "symmetry": "Bg", "relative_intensity": null, "raman_active": true, "kinetic_energy": "O 95%", "motion": "bends BeO₄ groups"}, {"frequency_cm-1": 435, "symmetry": "Au (∥ b)", "relative_intensity": 0, "raman_active": false, "kinetic_energy": "O 97%", "motion": "bends BeO₄ groups"}, {"frequency_cm-1": 450, "symmetry": "Ag", "relative_intensity": null, "raman_active": true, "kinetic_energy": "O 97%", "motion": "bends BeO₄ groups"}, {"frequency_cm-1": 456, "symmetry": "Bu (⊥ b)", "relative_intensity": 5, "raman_active": false, "kinetic_energy": "O 96%", "motion": "bends BeO₄ groups"}, {"frequency_cm-1": 462, "symmetry": "Au (∥ b)", "relative_intensity": 0, "raman_active": false, "kinetic_energy": "O 89%", "motion": "bends BeO₄ groups"}, {"frequency_cm-1": 467, "symmetry": "Bu (⊥ b)", "relative_intensity": 0, "raman_active": false, "kinetic_energy": "O 97%", "motion": "bends BeO₄ groups"}, {"frequency_cm-1": 470, "symmetry": "Ag", "relative_intensity": null, "raman_active": true, "kinetic_energy": "O 96%", "motion": "bends BeO₄ groups"}, {"frequency_cm-1": 487, "symmetry": "Au (∥ b)", "relative_intensity": 0, "raman_active": false, "kinetic_energy": "O 99%", "motion": "bends BeO₄ groups"}, {"frequency_cm-1": 487, "symmetry": "Bg", "relative_intensity": null, "raman_active": true, "kinetic_energy": "O 98%", "motion": "bends BeO₄ groups"}, {"frequency_cm-1": 501, "symmetry": "Bu (⊥ b)", "relative_intensity": 1, "raman_active": false, "kinetic_energy": "O 95%", "motion": "bends BeO₄ groups"}, {"frequency_cm-1": 504, "symmetry": "Bg", "relative_intensity": null, "raman_active": true, "kinetic_energy": "O 95%", "motion": "bends BeO₄ groups"}, {"frequency_cm-1": 510, "symmetry": "Bg", "relative_intensity": null, "raman_active": true, "kinetic_energy": "O 97%", "motion": "bends BeO₄ groups"}, {"frequency_cm-1": 523, "symmetry": "Ag", "relative_intensity": null, "raman_active": true, "kinetic_energy": "O 99%", "motion": "bends BeO₄ groups"}, {"frequency_cm-1": 526, "symmetry": "Au (∥ b)", "relative_intensity": 1, "raman_active": false, "kinetic_energy": "O 92%", "motion": "bends BeO₄ groups"}, {"frequency_cm-1": 535, "symmetry": "Bu (⊥ b)", "relative_intensity": 12, "raman_active": false, "kinetic_energy": "O 84%, Be 15%", "motion": "bends BeO₄ groups"}, {"frequency_cm-1": 585, "symmetry": "Ag", "relative_intensity": null, "raman_active": true, "kinetic_energy": "Be 60%, O 39%"}, {"frequency_cm-1": 589, "symmetry": "Bu (⊥ b)", "relative_intensity": 32, "raman_active": false, "kinetic_energy": "O 59%, Be 41%"}, {"frequency_cm-1": 615, "symmetry": "Bg", "relative_intensity": null, "raman_active": true, "kinetic_energy": "O 80%, Be 19%", "motion": "stretches Be–O"}, {"frequency_cm-1": 624, "symmetry": "Au (∥ b)", "relative_intensity": 0, "raman_active": false, "kinetic_energy": "O 87%", "motion": "stretches Be–O"}, {"frequency_cm-1": 638, "symmetry": "Bu (⊥ b)", "relative_intensity": 30, "raman_active": false, "kinetic_energy": "O 64%, Be 35%", "motion": "stretches Be–O"}, {"frequency_cm-1": 653, "symmetry": "Ag", "relative_intensity": null, "raman_active": true, "kinetic_energy": "O 68%, Be 32%", "motion": "stretches Be–O"}, {"frequency_cm-1": 673, "symmetry": "Bg", "relative_intensity": null, "raman_active": true, "kinetic_energy": "Be 60%, O 38%", "motion": "stretches Be–O antisymmetrically"}, {"frequency_cm-1": 678, "symmetry": "Au (∥ b)", "relative_intensity": 0, "raman_active": false, "kinetic_energy": "Be 56%, O 43%", "motion": "stretches Be–O antisymmetrically"}, {"frequency_cm-1": 731, "symmetry": "Au (∥ b)", "relative_intensity": 51, "raman_active": false, "kinetic_energy": "Be 90%", "motion": "stretches Be–O antisymmetrically"}, {"frequency_cm-1": 732, "symmetry": "Bu (⊥ b)", "relative_intensity": 32, "raman_active": false, "kinetic_energy": "Be 89%", "motion": "stretches Be–O antisymmetrically"}, {"frequency_cm-1": 745, "symmetry": "Ag", "relative_intensity": null, "raman_active": true, "kinetic_energy": "Be 83%, O 16%", "motion": "stretches Be–O antisymmetrically"}, {"frequency_cm-1": 750, "symmetry": "Bg", "relative_intensity": null, "raman_active": true, "kinetic_energy": "Be 85%", "motion": "stretches Be–O antisymmetrically"}, {"frequency_cm-1": 776, "symmetry": "Au (∥ b)", "relative_intensity": 21, "raman_active": false, "kinetic_energy": "Be 83%, O 16%", "motion": "stretches Be–O antisymmetrically"}, {"frequency_cm-1": 777, "symmetry": "Bu (⊥ b)", "relative_intensity": 64, "raman_active": false, "kinetic_energy": "Be 82%, O 17%", "motion": "stretches Be–O antisymmetrically"}, {"frequency_cm-1": 794, "symmetry": "Bg", "relative_intensity": null, "raman_active": true, "kinetic_energy": "Be 78%, O 22%", "motion": "stretches Be–O antisymmetrically"}, {"frequency_cm-1": 799, "symmetry": "Ag", "relative_intensity": null, "raman_active": true, "kinetic_energy": "Be 78%, O 21%", "motion": "stretches Be–O antisymmetrically"}]}, "structure": {"cell": {"a": 7.436, "b": 6.694, "c": 9.748, "beta": 90.74}, "sites": [["Ba", "4e", 0.0208, 0.0823, 0.3269], ["Nd", "4e", 0.2559, 0.5937, 0.4773], ["Nd", "4e", 0.478, 0.0834, 0.3243], ["Be", "4e", 0.2605, 0.1921, 0.5968], ["O", "4e", 0.0695, 0.1924, 0.062], ["O", "4e", 0.2784, 0.5196, 0.0101], ["O", "4e", 0.279, 0.1303, 0.7687], ["O", "4e", 0.2839, 0.6665, 0.7178], ["O", "4e", 0.4404, 0.1809, 0.0652]], "relaxed_in": "r²SCAN", "starting_structure": "a measured one from the Crystallography Open Database"}, "ground_state": {"method": "r²SCAN", "program": "our DFT code", "energy_above_hull_meV_per_atom": 0, "magnetic_order_without_4f_moments": "none"}, "notes_on_the_results": {"notes": ["The second strongest line, at 214 cm⁻¹, is 96% as strong as the strongest, so a small error could make them change places.", "The Born charges, as means over directions and each element's atoms, are 2.78 for Ba, 3.90 for Nd, 1.81 for Be and −2.48 for O."]}, "run_times": {"this_property": ["Our DFT code, r²SCAN DFPT Γ-point phonons, permittivity and Born charges with their ground state (36 atoms, 24 k-points): 43 min on 16 vCPUs (Intel Xeon)."]}}